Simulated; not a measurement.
{"formula": "Bi3Ga5O12", "space_group": "Ia-3d", "property": "point defect", "of": {"defect": "Ga on Bi's site"}, "method": {"name": "HSE06 supercell at one k-point, with the atoms held where r²SCAN left them after a search in PBEsol, and corrected for its size", "program": "VASP 6.6.1, with our DFT code for the band gap and the permittivities, and pydefect 0.10.1 for the correction"}, "notes": ["Charges from 0 to −2 were calculated, in a supercell of 80 atoms whose images lie 10.9 Å apart. There, at one mean-value k-point, away from Γ, VASP relaxed nine defect structures with PBEsol, and then, with r²SCAN, the best at each charge that the defect held. A relaxation stops, often at its first step in the second functional, once it is predicted to gain under 4 meV more in the first or 8 meV in the second, and that gain is counted. One that runs out of steps may have up to 50 meV left. The size correction (after Kumagai and Oba) uses a static permittivity of 54.", "Only the nearest neighbours are listed, so longer bonds may be left out.", "In such a compound of Bi, HSE06's gap may be too wide as well as too narrow, and the levels' depths err with it.", "The remaining notes are on the crystal's structure and ground state.", "With spin–orbit coupling a gap in r²SCAN is usually too narrow, so it needn't be nearer the real one than the gap without."], "caution": "The crystal's structure or ground state is in some doubt; see the notes after the results.", "structure": {"cell": {"a": 12.534}, "sites": [["Bi", "24c", 0.125, 0, 0.25], ["Ga", "16a", 0, 0, 0], ["Ga", "24d", 0.375, 0, 0.25], ["O", "96h", 0.0311, 0.0514, 0.6478]], "relaxed_in": "r²SCAN", "starting_structure": "a calculated one from the Alexandria database"}, "values": {"host_band_gap_eV": 4.41, "stable_charges": [0, -2], "further_charges_may_be_stable": true, "transition_levels": [{"charges": "0/-2", "above_valence_band_eV": 3.23, "below_conduction_band_eV": 1.18}]}, "ground_state": {"method": "r²SCAN", "program": "our DFT code", "energy_above_hull_meV_per_atom": 25, "magnetic_order": "none"}, "notes_on_the_results": {"notes": ["VASP then ran HSE06 on three of the defect's structures and on the perfect cell, with the atoms held. Those are the states that were stable in r²SCAN or might become so, and the hybrid hasn't tested any other charge. The valence-band top is the perfect cell's highest level, moved by r²SCAN's step from its k-point to the true top, and the gap of 4.4 eV is HSE06's by our DFT code. These values leave out spin–orbit coupling, which narrows the ground state's gap by 0.59 eV.", "As the Fermi level rises through the gap, the defect's charge goes from 0 to −2. (0/−2) lies 3.23 eV above the valence-band top and 1.18 eV below the conduction-band bottom. It takes more than one electron at once (negative U), and there the charge −1 lies 0.32 eV higher. No positive state was found to be stable in the gap.", "Counting from the valence-band top, the study from r²SCAN's energies, in the same gap, has (0/−2) at 3.22 eV.", "At a charge of −2, it has 8 O at 2.56 to 2.67 Å and 2 Ga at 3.08 Å, where Bi had 8 O at 2.43 to 2.54 Å and 2 Ga at 3.13 Å. At a charge of 0, it has 6 O at 2.01 to 2.34 Å, where Bi had 8 O at 2.43 to 2.54 Å (of which 2 O are now 3.28 Å away), and lies 0.6 Å off the site.", "No run was made at a positive charge, since the search stops where PBEsol shows no level of the defect's own for more holes, so such a state isn't ruled out.", "The remaining notes are on the crystal's structure and ground state.", "The ground state's band edges weren't searched for again with spin–orbit coupling, so its gap with that may be too wide.", "Without spin–orbit coupling, a wide gap in r²SCAN of an oxide of Bi is typically within about 10% of the measured edge of absorption."], "on_the_method": {"known_error": "This sort of defect wasn't checked systematically, but donors' levels deeper than 0.1 eV were 0.3 eV from measured ones on average, and anion vacancies' 0.5 eV."}}, "run_times": {"this_property": ["Our DFT code, r²SCAN single point (80 atoms, 3×3×3 k-mesh): 11 s on 16 vCPUs (AMD EPYC).", "Our DFT code, HSE06 single point with band energies (80 atoms, 2×2×2 k-mesh, bands at 2 k-points): 6.7 min on 32 vCPUs (Intel Xeon).", "Our DFT code, r²SCAN single point with band energies (80 atoms, 3×3×3 k-mesh, bands at 4 k-points): 14 s on 16 vCPUs (AMD EPYC).", "Our DFT code, r²SCAN DFPT Γ-point phonons, permittivity and Born charges with their ground state (80 atoms, 3×3×3 k-mesh, further k-points of its own for the field's response): 8.0 min on 16 vCPUs (AMD EPYC).", "pydefect, finite-size charge corrections, 10 runs: 2 to 3 s each on 4 vCPUs (AMD EPYC), summing to 25 s.", "Its runs, timed or not, include those on the perfect crystal, and the semilocal search for the defect's structures."]}}